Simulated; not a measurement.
{"formula": "Sr2Mo3As3", "space_group": "P-6m2", "property": "electric field gradients and quadrupole couplings", "method": {"name": "r²SCAN", "program": "dft", "known_error": "In our tests on 74 crystals, 83 quadrupole couplings of various elements lay typically 10% from the measured ones, and within 25% four times in five, though small ones can be far off."}, "notes": ["The gradients are for atoms at rest. Vzz is the tensor's principal value of largest size. A coupling is the size of eQVzz/h, for the isotope's tabulated quadrupole moment Q (Stone, IAEA, INDC(NDS)-0833, 2021). A site's number counts its element's sites in the structure's order."], "structure": {"cell": {"a": 9.675, "c": 4.468}, "sites": [["Sr", "1a", 0, 0, 0], ["Sr", "3k", 0.2026, 0.7974, 0.5], ["Mo", "3j", 0.7593, 0.2407, 0], ["Mo", "3k", 0.5755, 0.4245, 0.5], ["As", "3j", 0.4802, 0.5198, 0], ["As", "3k", 0.8536, 0.1464, 0.5]], "relaxed_in": "r²SCAN", "starting_structure": "a guess, made by putting other elements into another crystal's structure, and relaxing or resizing it with learned potentials"}, "values": {"sites": {"Sr1": {"Vzz_1e21_V_per_m2": -3.87, "asymmetry": 0.0, "isotope": "87Sr", "quadrupole_coupling_size_MHz": 28.5, "highest_NQR_line_MHz": 4.76}, "Sr2": {"Vzz_1e21_V_per_m2": -7.97, "asymmetry": 0.57, "isotope": "87Sr", "quadrupole_coupling_size_MHz": 58.8, "highest_NQR_line_MHz": 9.53}, "Mo1": {"Vzz_1e21_V_per_m2": -7.11, "asymmetry": 0.39, "isotope": "95Mo", "quadrupole_coupling_size_MHz": 3.78, "highest_NQR_line_MHz": 1.1}, "Mo2": {"Vzz_1e21_V_per_m2": -8.97, "asymmetry": 0.18, "isotope": "95Mo", "quadrupole_coupling_size_MHz": 4.77, "highest_NQR_line_MHz": 1.42}, "As1": {"Vzz_1e21_V_per_m2": -4.38, "asymmetry": 0.57, "Vzz_axis": "at right angles to c", "isotope": "75As", "quadrupole_coupling_size_MHz": 32.9, "highest_NQR_line_MHz": 17.3}, "As2": {"Vzz_1e21_V_per_m2": -8.08, "asymmetry": 0.49, "Vzz_axis": "at right angles to c", "isotope": "75As", "quadrupole_coupling_size_MHz": 60.8, "highest_NQR_line_MHz": 31.6}}}, "ground_state": {"method": "r²SCAN", "program": "dft", "energy_above_hull_meV_per_atom": 0, "magnetic_order": "none"}, "notes_on_the_results": {"notes": ["By Löwdin's projections, As1's p orbital along the axis of Vzz holds 1.35 electrons, and the two across it 1.28 each on average; As2's p orbital along the axis of Vzz holds 1.36 electrons, and the two across it 1.28 each on average. These counts move charge from anions to cations, so they compare only between sites with like neighbours, and to about 0.03 electron. In our tests an imbalance of under 0.2 electron followed the gradient poorly.", "At Sr1, Sr2, Mo1 and Mo2, a coarser mesh of k-points may change the gradient by up to a quarter, or by 0.04 × 10²¹ V/m² where it is small."]}, "run_times": {"this_property": ["r²SCAN single point with electric field gradients (16 atoms, 686 k-points): 18 s on 16 vCPUs (AMD EPYC).", "r²SCAN single point with electric field gradients (16 atoms, 275 k-points): 88 s on 4 vCPUs (Intel Xeon).", "r²SCAN single point (16 atoms, 275 k-points): 1.7 min on 4 vCPUs (Intel Xeon).", "Together these used 18 vCPU-minutes."]}}